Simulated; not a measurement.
{"property": "XPS core-level shifts at a defect", "host": "α-Al₂O₃", "formula": "Al2O3", "space_group": "R-3c", "defect": "Si on a site of Al next to Zr on a site of Al", "symbol": "Si_Al–Zr_Al(0)", "charge": 0, "series": ["Core-level shifts of Zr in α-Al₂O₃", "Core-level shifts of Si in α-Al₂O₃", "Core-level shifts of the host's atoms around a guest on a site of Al next to Zr on a site of Al in α-Al₂O₃"], "method": "Every value is calculated by DFT, and not measured, in the plane-wave PAW program VASP 6.6.1. The cell has 190 sites, on a lattice from r²SCAN in our DFT code, with one mean-value k-point, a cutoff of 410 eV and the PAW files Al_GW, O, Si_GW and Zr_sv. The start is the lowest state of this charge in an earlier search of many sites, shapes and spins, in r²SCAN and HSE06. Its relaxation is in the meta-GGA r²SCAN, as a closed shell. That state's bonds, charges and core levels are used to choose at most three atoms, within 5.5 Å of the defect. On that structure, r²SCAN, the screened hybrid HSE06 and the GGA PBEsol give each one's binding energy as the difference of two total energies (ΔSCF), without and with a whole core hole. Its electron leaves the cell, the valence electrons relax, and the atoms and the other core electrons are held. The hole has no spin, and there is no spin–orbit coupling. Such an energy holds a constant of the PAW file, so only its shift is given, from a reference in the same supercell. Our own code aligns each cell with the perfect one by its far atoms' core levels, and takes out the potential of a charged defect's images, as Kumagai and Oba's point charges (Phys. Rev. B 89, 195205) in the crystal's calculated static permittivity. Bader charges are from critic2, with the smooth valence density summed in the whole density's basins, so they can differ from all-electron ones. The warm-ups start from neutral atoms' density, which in a charged cell draws a harmless warning from VASP's mixer (BRMIX).", "definitions": "A positive shift is to a higher binding energy. It's that between two peaks of one sample, with one Fermi level, in the limit of few defects. A defect that moves the Fermi level also moves all the peaks together, which isn't counted. A charged defect's own potential is counted, with no screening by free carriers or by a nearby defect of the other sign. The initial-state part is from the Kohn–Sham core level in the ground state, and the screening part is the rest, which is negative where the electrons screen the hole better than at the reference. The final state is the one that an SCF with a closed shell reached, and there are no satellites, widths or intensities. Few atoms lie beside a dilute defect, so a shift doesn't show that its peak could be seen. A small v is a vacancy.", "lab_check": "This method missed its lab check, whose mark was a mean miss of 25%. On 36 shifts of a host's atom with one or two known bonds changed, r²SCAN's mean miss was 0.63 eV, or 56% of the measured shifts' mean size (59% in HSE06 and 52% in PBEsol). Of the 34 that were measured at 0.3 eV or more, it gave 33 the right sign and 1 almost no shift, but it gave the smaller shift of Si–H in silicon the wrong sign. All are lines of O, C, Si, Ge or As, so no metal's line was checked, and none was measured at a lone defect in a bulk crystal. They are of the same bond at a surface, at an interface or in a film, where its strain, screening and charge differ. Our shift was too large in 13 of the 14 where our defect was charged (mostly O–H), and too small in 15 of the 22 where it was neutral. On 6 shifts between two forms of a guest, mostly in heavily doped or implanted samples, r²SCAN's mean miss was 2.55 eV (89%), with every sign right. Most of that miss is from two shifts in SiO₂ between forms of opposite charge, which it made about 2.5 times too large.", "known_error": "In our tests in r²SCAN, a cell about twice as large moved 35 shifts at 16 charged defects by a mean 0.02 eV (1.5% of their mean size) and at most 0.08, and 12 shifts at 6 neutral ones by a mean 0.04 eV (6%) and at most 0.15, at a deep defect in silicon. A cutoff of 600 eV with harder PAW files for the light elements moved 20 shifts by a mean 0.01 eV (0.7%). Like atoms' core levels in the perfect cells differ by up to 0.04 eV, and mostly by under 0.01, so a shift of under 0.1 eV means little. Searching 61 defects again, with three times the random moves, found a lower state at 7 of their 183 stable charges (4%).", "notes": ["In our tests on a few gas molecules, the frozen core of this PAW file for Si made Si 2p shifts about 10% larger than all-electron ΔSCF's in PySCF with bonds to F or Cl, and about 20% with bonds to O."], "lines": [{"line": "Zr 3d", "atom": "Zr1", "which": "the defect's own Zr", "neighbours_in_r²SCAN": "6 O at 2.04 to 2.18 Å and 1 Si at 2.52 Å", "Bader_charge_in_r²SCAN_e": 2.38, "against": "the line of Zr_Al(+1) in the same crystal", "shift_eV": {"r²SCAN": -2.6, "HSE06": -2.7, "PBEsol": -2.4}, "agreement_between_methods": "The three methods agree on the sign. They span 0.30 eV, or 12% of their mean size.", "parts_in_r²SCAN_eV": {"initial_state": -2.27, "screening": -0.33}, "alignment_and_images_included_in_r²SCAN_eV": -0.33, "reference_sites_in_r²SCAN": [{"neighbours": "6 O at 1.98 to 2.15 Å", "Bader_charge_e": 2.63}]}, {"line": "Si 2p", "atom": "Si2", "which": "the defect's own Si", "neighbours_in_r²SCAN": "3 O at 1.72 Å", "Bader_charge_in_r²SCAN_e": 2.05, "against": "the line of Si_Al(+1) in the same crystal", "shift_eV": {"r²SCAN": -3.02, "HSE06": -2.96, "PBEsol": -2.76}, "agreement_between_methods": "The three methods agree on the sign. They span 0.26 eV, or 9% of their mean size.", "parts_in_r²SCAN_eV": {"initial_state": -2.76, "screening": -0.26}, "alignment_and_images_included_in_r²SCAN_eV": -0.24, "reference_sites_in_r²SCAN": [{"neighbours": "6 O at 1.76 to 1.87 Å", "Bader_charge_e": 3.21}]}, {"line": "O 1s", "atom": "O3", "which": "the O whose bonds the defect changes most, or one of several such, which is on or near a site of its own, 1.7 Å from the nearest part of the defect", "neighbours_in_r²SCAN": "1 Si at 1.72 Å and 3 Al at 1.89 to 2.13 Å", "Bader_charge_in_r²SCAN_e": -1.68, "against": "the line of O in the perfect crystal", "shift_eV": {"r²SCAN": 0.62, "HSE06": 0.62, "PBEsol": 0.56}, "agreement_between_methods": "The three methods agree on the sign. They span 0.06 eV, or 10% of their mean size.", "parts_in_r²SCAN_eV": {"initial_state": 0.9, "screening": -0.28}, "alignment_and_images_included_in_r²SCAN_eV": 0.11, "reference_sites_in_r²SCAN": [{"neighbours": "4 Al at 1.86 to 1.97 Å", "Bader_charge_e": -1.67}]}], "structure_in_r²SCAN": {"shape": "One Zr lies 0.41 Å from a 6-fold site of Al, with 6 O at 2.04 to 2.18 Å and 1 Si at 2.52 Å. One Si lies on a 6-fold site of Al, with 3 O at 1.72 Å. Those two atoms are 2.52 Å apart.", "largest_force_eV_per_Å": 0.01, "triplet_above_the_closed_shell_at_this_structure_and_k_point_eV": 2.69, "nearest_and_most_shifted_atoms": {"columns": "atom, x, y and z (Å from the defect's middle), Bader charge (e), and initial-state shift (eV; Al 2p, O 1s, Si 2p and Zr 3d) from its own site in the perfect crystal, or for one of the defect's own atoms from its reference", "rows": ["Zr1 0.000 0.000 1.262 +2.38 -2.27", "Si2 0.000 0.000 -1.262 +2.05 -2.76", "O3 -0.884 1.333 -1.895 -1.68 +0.90", "O4 -0.713 -1.432 -1.896 -1.68 +0.90", "O5 1.597 0.099 -1.896 -1.68 +0.90", "O6 0.954 1.613 0.455 -1.53 -0.78", "O7 -1.873 0.020 0.454 -1.53 -0.78", "O8 0.920 -1.633 0.455 -1.53 -0.78", "O9 1.777 -0.148 2.521 -1.61 -0.37", "O10 -1.016 -1.465 2.521 -1.61 -0.37", "O11 -0.760 1.613 2.521 -1.61 -0.37", "Al12 0.013 2.893 1.236 +2.50 -0.35", "Al13 -2.512 -1.435 1.236 +2.50 -0.35", "Al14 2.499 -1.458 1.236 +2.50 -0.35", "Al15 0.033 -2.838 -0.480 +2.51 -0.02", "Al16 -2.475 1.390 -0.480 +2.51 -0.02"]}, "references": {"Si_Al(+1)": "One Si lies on a 6-fold site of Al, with 6 O at 1.76 to 1.87 Å.", "Zr_Al(+1)": "One Zr lies on a 6-fold site of Al, with 6 O at 1.98 to 2.15 Å."}, "primitive_cell_Å": ["-4.7596 0.0000 0.0000", "2.3798 -4.1219 0.0000", "-2.3798 1.3740 4.3321"], "supercell_matrix": [[-2, -3, -1], [0, 2, -1], [3, 0, -1]], "nearest_image_Å": 12.7}, "run_times": ["r²SCAN relaxation in VASP, with core levels and a triplet's single point, 3 runs (190 atoms): 410 to 839 s each on 16 vCPUs (AMD EPYC).", "r²SCAN relaxation of the perfect cell in VASP, with core levels and Bader charges (190 atoms): 284 s on 16 vCPUs (AMD EPYC).", "r²SCAN single point in VASP, and its Bader charges in critic2, 4 runs (190 atoms): 164 to 268 s each on 16 vCPUs (AMD EPYC, Intel Xeon).", "r²SCAN single points without a core hole and with each, in VASP, from a semilocal warm-up, 4 runs (190 atoms): 301 to 742 s each on 16 vCPUs (AMD EPYC, Intel Xeon).", "HSE06 single point without a core hole, in VASP, from a semilocal warm-up, 4 runs (190 atoms): 919 to 1,451 s each on 16 vCPUs (AMD EPYC).", "HSE06 single point with a core hole, in VASP, from a semilocal warm-up, 6 runs (190 atoms): 904 to 1,090 s each on 16 vCPUs (AMD EPYC, Intel Xeon).", "PBEsol single points without a core hole and with each, in VASP, from a semilocal warm-up, 4 runs (190 atoms): 247 to 608 s each on 16 vCPUs (AMD EPYC, Intel Xeon).", "PBEsol single point without a core hole, in VASP, from a semilocal warm-up (190 atoms): 63 s on 16 vCPUs (Intel Xeon)."]}